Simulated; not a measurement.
{"defect": "a vacancy of O", "passivant": "NH", "place": "0.4 Å into the amorphous GeO₂ from interface 1, Ge(001) under GeO₂", "stack": "GeO₂ on Ge(001)", "series": ["the passivants of one O vacancy (at O181, a vacancy of O) in a stack of GeO₂ on Ge(001), by the passivant"], "model": "The clean cell has 193 atoms and is 11.4 × 11.4 Å in the plane. It repeats 18 Å of Ge and 11 Å of amorphous GeO₂, with no vacuum. In the plane the Ge has r²SCAN's lattice constant (a = 5.677 Å). The film is one small, fully bonded network of about 3.6 g/cm³, which stands in for the glass. The channel's atoms with one, two and three bonds to O number 4, 4 and 0 at interface 1, and 1, 4 and 3 at interface 2. The cell is one of 48 networks that were annealed by switching bonds under a model of springs, with six H atoms on chosen sorts of site. The learned potential PET-MAD relaxed the lowest, and r²SCAN chose among eight for a low energy, a clean gap, a small field in the channel and a usual density. The cell was aged until 47 anneals and pushes with PET-MAD proposed nothing that r²SCAN put 0.01 eV lower. r²SCAN then relaxed its atoms and its period. A real interface has many local structures, and this is only one.", "method": "Plane-wave PAW DFT in our DFT code, with waves that fade out about a cutoff of 510 eV and end at 561, the one k-point (¼, ¼, ¼) and 0.01 eV of Gaussian smearing. The meta-GGA r²SCAN and the screened hybrid HSE06 each relaxed all the atoms, at a fixed lattice. The learned potential PET-MAD, which knows no charge, relaxed 48 starts of the bare defect and 80 with the passivant, and proposed their forms. Rough neutral single points, and then the relaxed states' orbitals, suggested which charges could be stable with the Fermi level between about -1.6 and 1.6 eV on HSE06's scale below. No charge past ±4 was tried, nor past ±2 in a cell that differs from the clean one only by an O atom or an added H. r²SCAN relaxed the likeliest forms, and any that were built by rule, with the charge +2, +1, 0, −1 or −2 when bare and +2, 0 or −2 with the passivant. In each charge that the bare defect or the passivated one held, it also relaxed any new form among the lowest two that another learned potential found from those forms and 32 or more distortions. For the bare and the passivated defect that search had two rounds, whose starts and forms are counted together, repeats included. The second had more and other distortions, and handed up to twice as many forms to r²SCAN. In the end each charge's Gaussian was moved across the layers from the defect's centre, by its fitted dipole over that charge and by 4 Å at most. The dipole was fitted again there, and that correction is the one used unless it gave a lower energy. The forms were then ranked again. HSE06 relaxed the lowest of them, and further starts. Each charge's lowest state was then solved again with a free spin and a search for lower electronic states. A charge counts only if it stays at the defect, and its periodic images are removed by this study's own solution of Komsa and Pasquarello's model for layered dielectrics. The single points are only of the charges that HSE06 holds. So small a cell can't show a shallow level. A layer's band edges are calculated apart, in the same functional on a k-mesh, and lined up by the potential at its inner atoms. They are the bulk material's, and lack a thin layer's confinement, though a monolayer's are those of the lone sheet. A crystal's have r²SCAN's shift from spin–orbit coupling, which nothing else has, and a glass's lie in the tails of its bands. No energy has vibrations or temperature.", "known_errors": "Against 10 measured activation energies of H₂'s reaction with dangling bonds and of the H's loss, with zero-point terms, HSE06 was 0.35 eV off on average (16% of their size). That missed our marks, but beat predicting no change between like cases. The others' mean misses were: HISS 0.36 eV (17%), r²SCAN 0.39 eV (18%). At the Si and Ge of a channel, its barriers counted from H₂ in the gas were on average 0.33 eV too low (21%), and its energies to free an H atom 0.48 eV too high (18%). Some of the measured barriers count from H₂ dissolved in the oxide, which could move that first error by 0.1 eV (6%) either way. Those are all in Si, SiGe, SiC or SiO₂, and no other material's, passivant's or step's energy was checked. r²SCAN's anharmonic X–H stretches were on average 2.6% from 12 measured ones, some of them on free surfaces. That failed our check, as it did no better between like cases than predicting no change. Against 10 measured levels of dangling bonds at Si and SiC under SiO₂, HSE06 was 0.58 eV off on average (28% of the gap). That failed our check, as it did no better between like cases than predicting no change. On Si its +1/0 levels were on average 0.31 eV too low (28%), and its 0/−1 levels 0.13 eV too high (12%). On SiC those of a C adatom over a second-layer C, which may not be the measured centre, were 2.01 eV too high (62%). Against 46 measured levels of main-group defects in bulk crystals, placed in the middle of such stacks' channels, HSE06 gave a value for 43, and was 0.13 eV off on average (7% of the gap). That missed our marks, but beat predicting no change between like cases. Against 24 measured levels of transition metals placed likewise, HSE06 was 0.18 eV off on average (13% of the gap). That passed our check. Against 9 measured levels in insulators, which are less surely assigned, HSE06 gave a value for 7, and was 0.54 eV off on average (8% of the insulator's calculated gap), mostly too low. That missed our marks, but beat predicting no change between like cases. Against 36 measured valence offsets at insulators, HSE06 was 0.73 eV off on average (36% of their size), mostly too low. That missed our marks, but beat predicting no change between like cases. HSE06's isotropic hyperfine couplings were a median of 22% from 9 measured ones. That missed our marks, but beat predicting no change between like cases. This stack's HSE06 barrier for holes from Ge into amorphous GeO₂, as a mean over its interfaces, is 0.64 eV (16%) under the median of 3 laboratories' measurements, which span 0.9 eV. A 4×4 k-mesh moved r²SCAN's formation energies of seven defects by up to 0.03 eV (about 1%) in a stack on Si that is 12 Å wide, and a Si vacancy's by 0.18 eV (about 5%) in one of 11 Å. The search for forms had one round unless the method says two, and it can miss a lower one, above all in a glass. After one round, a harder search put some charge over 0.1 eV lower in r²SCAN in 18 of 70 random defects, by 0.55 eV on average (19% of those formation energies) and up to 1.3. After two, a third round did so in 8 of 50 others, by 0.47 eV on average (23% of those formation energies) and up to 1.0. A state with fewer than two unpaired electrons had our DFT code's light search for lower electronic states, and its standard one lowered none of 180 such states. In 139 defects, VASP's r²SCAN levels on the same structures differed by 0.02 eV on average (0.8% of the first layer's HSE06 gap). In 73 cases drawn at random, a wider search from another seed found a passivated form over 0.1 eV lower in r²SCAN for 21, by up to 3.44 eV (74% of its binding energy). In 69 cases, VASP's r²SCAN binding energy on the same structures differed by 0.03 eV on average (0.5%).", "notes": ["Bare: The defect may have further levels in its own layer's wider gap, since a charge whose orbital lies in the bands of Ge can't be kept on it here.", "Bare: At a level outside the gap of Ge, one of the two charges would in time give its carrier to those bands. It stays at the defect here, since this thin cell's gap is wider or its own atoms hold it.", "With the passivant: Other charges were tried only in r²SCAN, which gave none that HSE06 took up. This cell can't show a shallow level.", "With the passivant: The defect may have further levels in its own layer's wider gap, since a charge whose orbital lies in the bands of Ge can't be kept on it here.", "Bare: In a separate study of the same states, a cell of twice the area moved HSE06's level +2/+1 by -0.12 eV (19% of the gap). So the levels aren't converged to better than that."], "conventions": "Edges, levels and orbitals count from each functional's own valence edge of Ge, where that layer comes nearest to the bare defect. A built-in field makes that edge vary with depth, which moves any energy that changes the charge. A binding energy is what it takes to remove the passivant, and a reaction energy is negative where passivation gives energy off. An energy at an edge or at mid-gap has the Fermi level there in Ge, and each defect in its lowest held charge. Atoms keep their numbers in the clean stack, added ones follow those, and z runs across the layers. Each near atom is at its periodic image nearest the defect, so a bond may cross the cell's edge. An IAO charge is an atom's charge in our DFT code's intrinsic atomic orbitals.", "band_edges_eV": {"HSE06": {"Ge": {"valence": 0.0, "conduction": 0.67}, "amorphous GeO₂": {"valence": -3.54, "conduction": 1.65}}, "HISS": {"Ge": {"valence": 0.0, "conduction": 0.93}, "amorphous GeO₂": {"valence": -4.04, "conduction": 2.24}}, "TASK": {"Ge": {"valence": 0.0, "conduction": 0.73}, "amorphous GeO₂": {"valence": -3.12, "conduction": 2.11}}, "r²SCAN": {"Ge": {"valence": 0.0, "conduction": 0.26}, "amorphous GeO₂": {"valence": -2.87, "conduction": 1.07}}, "G₀W₀ from HSE06, in the bulk crystal, on HSE06's scale, with no like correction to the defect's levels": {"known_error": "G₀W₀'s edges aren't shown to be better than the hybrids'.", "Ge": {"valence": -0.51, "conduction": 0.27}}}, "binding_energy_eV": {"against a free NH radical": {"with both in charge 0": {"HSE06": 4.73, "HISS": 4.84, "r²SCAN": 4.78}, "at the valence edge": {"HSE06": 4.73, "HISS": 4.84, "r²SCAN": 4.78}, "at mid-gap": {"HSE06": 4.73, "HISS": 4.84, "r²SCAN": 4.78}, "at the conduction edge": {"HSE06": 4.73, "HISS": 4.84, "r²SCAN": 4.78}}}, "reaction_energy_at_mid-gap_eV": {"exchanging atoms with N₂ molecules and H₂ molecules": {"HSE06": -1.26, "HISS": -1.53, "r²SCAN": -1.32}, "from NH₃, giving off H₂": {"HSE06": -0.15, "HISS": -0.3, "r²SCAN": -0.33}}, "effect on the gap of Ge": {"bare, it is neutral across the gap; with the passivant, it is neutral across the gap": ["HSE06", "HISS", "r²SCAN"]}, "lowest_held_charges_as_the_Fermi_level_rises_through_that_gap": {"bare": {"HSE06": ["0"], "HISS": ["0"], "TASK": ["0"], "r²SCAN": ["0"]}, "passivated": {"HSE06": ["0"], "HISS": ["0"], "r²SCAN": ["0"]}}, "charge_transition_levels_eV": {"bare": {"+2/+1, which are never the lowest together in HSE06": {"HISS": -0.01}, "+2/0": {"HISS": -0.17, "TASK": -0.58, "r²SCAN": -0.52}, "+1/0, which are never the lowest together in HSE06": {"HSE06": -0.53, "TASK": -0.77, "r²SCAN": -0.72}, "0/−1, which are never the lowest together in HSE06": {"HSE06": 1.03, "HISS": 1.42, "TASK": 1.15, "r²SCAN": 0.66}, "0/−2": {"HSE06": 0.79, "HISS": 1.05, "TASK": 0.86, "r²SCAN": 0.5}, "−1/−2, which are never the lowest together in HSE06": {"r²SCAN": 0.35}}, "passivated": "No deep level was found."}, "agreement_of_the_functionals": {"spread_of_the_binding_energy_at_mid-gap": "0.11 eV, or 2% of HSE06's binding energy", "all_give_the_reaction_with_the_elements_one_sign": true, "all_give_one_effect_on_the_gap": true}, "bare_at_mid-gap_in_HSE06": [{"charge": "0", "net_spin_moment_mu_B": 0, "atoms": [{"atom": "Ge121", "bonds_angstrom": {"O183": 1.765, "O167": 1.781, "O185": 1.797, "Ge95": 2.679}, "bond_angles_degrees": [97.4, 105.0, 105.2, 106.1, 111.7, 128.5], "iao_charge": 1.25, "iao_charge_in_the_clean_stack": 1.65}, {"atom": "Ge95", "bonds_angstrom": {"O170": 1.795, "Ge84": 2.471, "Ge85": 2.506, "Ge121": 2.679}, "bond_angles_degrees": [100.5, 102.0, 107.3, 107.7, 108.0, 127.9], "iao_charge": 0.46, "iao_charge_in_the_clean_stack": 0.94}], "distances_across_the_defect_angstrom": {"Ge121–Ge95": 2.68}, "new_bonds_angstrom": {"Ge95–Ge121": 2.68}, "largest_move_of_a_host_atom_angstrom": {"within 5 Å": 0.48, "beyond": 0.27}, "included_correction_for_periodic_images_eV": 0.0}], "passivated_in_HSE06": [{"charge": "0", "net_spin_moment_mu_B": 0, "atoms": [{"atom": "N194", "bonds_angstrom": {"H195": 1.015, "Ge121": 1.826, "Ge95": 1.849}, "bond_angles_degrees": [104.9, 106.0, 139.2], "iao_charge": -0.94}, {"atom": "H195", "bonds_angstrom": {"N194": 1.015}, "iao_charge": 0.31}], "new_bonds_angstrom": {"Ge95–N194": 1.85, "Ge121–N194": 1.83, "N194–H195": 1.01}, "largest_move_of_a_host_atom_angstrom": {"within 5 Å": 0.19, "beyond": 0.15}, "included_correction_for_periodic_images_eV": 0.0, "near_atoms_angstrom": {"H195": [0.41, -0.29, 0.08], "N194": [-0.41, 0.29, -0.08], "Ge121": [-0.65, 1.18, 1.5], "Ge95": [-1.41, -1.37], "O164": [-0.19, -2.13, 1.39], "O185": [0.91, 1.54, 2.26], "O167": [-1.33, 0.1, 2.73], "O150": [1.37, 2.9, -0.02], "O170": [-2.57, -1.78, -0.75], "Ge85": [0.14, -1.88, -2.71], "Ge119": [-1.45, -1.62, 2.51], "O183": [-1.62, 2.61, 1.34], "O165": [2.88, -1.83, -0.96], "Ge122": [2.15, 2.45, 1.47], "Ge127": [1.28, -3.08, 1.61], "Ge94": [1.83, -3.15, -1.46], "Ge84": [-2.8, 1.0, -2.59], "O187": [2.71, -2.15, 1.92], "O182": [1.41, -3.9, 0.09]}}], "hydrogen's_vibrations_in_r²SCAN": {"charge": "0", "stretches_with_only_that_bond's_atoms_moving_per_cm": [{"bond": "N194–H195", "length_angstrom": 1.018, "with_H": {"harmonic": 3473, "anharmonic_fundamental": 3326}, "with_D": {"harmonic": 2538, "anharmonic_fundamental": 2459}}]}, "higher_forms_with_the_passivant": {"charge 0": {"r²SCAN": [{"eV_higher": 1.06, "net_spin_moment_mu_B": 0, "new_bonds_angstrom": {"Ge85–N194": 1.86, "Ge95–Ge121": 2.64, "Ge95–N194": 1.81, "N194–H195": 1.02}, "broken_bonds_angstrom": {"Ge85–Ge95": 3.26}}, {"eV_higher": 1.43, "net_spin_moment_mu_B": 0, "new_bonds_angstrom": {"Ge95–N194": 1.75, "Ge121–N194": 1.76, "O165–H195": 1.01}}, {"eV_higher": 2.69, "net_spin_moment_mu_B": 0, "new_bonds_angstrom": {"Ge88–H195": 1.67, "Ge95–N194": 1.76, "Ge96–H195": 1.72, "Ge121–N194": 1.76}, "broken_bonds_angstrom": {"Ge88–Ge96": 3.1}}]}}, "charges_tried_and_not_held_with_the_passivant": {"r²SCAN": {"+2": "a hole lay in the stack's own filled states, wholly or in part"}}, "run_times": ["r²SCAN relaxation in our DFT code, 28 runs (192 to 193 atoms): 118 to 578 s each on 16 vCPUs (AMD EPYC, AMD EPYC 9755, Intel Xeon, Intel Xeon 6975P-C).", "search of the defect's forms with the learned potential PET-MAD, 4 runs (192 to 194 atoms): 104 to 307 s each on 16 vCPUs (AMD EPYC, Intel Xeon).", "r²SCAN single point with a search for lower states in our DFT code, 6 runs (192 to 193 atoms): 145 to 288 s each on 16 vCPUs (AMD EPYC).", "r²SCAN rough single points on the proposed forms in our DFT code, 11 runs (192 to 194 atoms): 28 to 201 s each on 16 vCPUs (AMD EPYC, AMD EPYC 9755, Intel Xeon 6975P-C).", "r²SCAN relaxation in our DFT code (192 atoms): 19 s on one H200.", "relaxations with a learned potential, and not DFT, 12 runs (192 to 194 atoms): 5 to 14 s each on one shared H100.", "HSE06 relaxation in our DFT code, 4 runs (192 to 193 atoms): 317 to 1,155 s each on 32 vCPUs (AMD EPYC, Intel Xeon).", "HSE06 single point with a search for lower states in our DFT code, 3 runs (192 to 193 atoms): 44 to 54 s each on one H200.", "HSE06 relaxation in our DFT code, 4 runs (192 atoms): 21 to 45 s each on one H200.", "HSE06 relaxation in our DFT code, 2 runs (192 to 194 atoms): 19 to 37 s each on one H100.", "HSE06 single point with a search for lower states in our DFT code, 3 runs (192 to 194 atoms): 44 to 50 s each on one H100.", "HSE06 single point with a search for lower states in our DFT code (192 atoms): 828 s on 32 vCPUs (AMD EPYC).", "r²SCAN relaxation in our DFT code, 12 runs (194 atoms): 13 to 31 s each on one H100.", "r²SCAN single point with a search for lower states in our DFT code (194 atoms): 14 s on one H100.", "HISS single point with a search for lower states in our DFT code, 5 runs (192 to 193 atoms): 60 to 80 s each on one H200.", "HISS single point with a search for lower states in our DFT code (192 atoms): 892 s on 32 vCPUs (AMD EPYC).", "TASK single point with a search for lower states in our DFT code, 6 runs (192 to 193 atoms): 150 to 351 s each on 16 vCPUs (AMD EPYC).", "HISS single point with a search for lower states in our DFT code (194 atoms): 65 s on one H100.", "r²SCAN displacements of hydrogen in our DFT code (194 atoms): 537 s on 16 vCPUs (AMD EPYC 9755)."]}